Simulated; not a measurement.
{"formula": "Cr2Se2BrCl", "space_group": "Pmm2", "property": "relaxed structure and formation energy", "method": {"name": "r²SCAN+rVV10", "program": "dft", "known_error": "On layered crystals in our tests, it missed measured formation enthalpies by 0.08 eV per atom and volumes by 1.9% on average. Its competing phases and elements may have used any of our builds. Put on one zero, their energies agreed within 0.13 meV per atom in nine of ten, but about one magnetic run in fifty ended in another state."}, "notes": ["A learned potential took the relaxation's first steps, and DFT finished it. No distortion of lower symmetry was looked for, except any that an order of spins or orbitals brings, so the crystal may be unstable against one.", "The hull is built from a list of measured and predicted phases of these elements, in the same method. Most of those were relaxed by a learned potential and then loosely by DFT, which in a few left the potential's cell as it was.", "In our tests the cohesive energies of 22 transition metals missed by 0.4 eV per atom on average, and a compound carries its elements' errors in proportion.", "A label such as Cr1 counts that element's sites, in the structure's order.", "Without a U, the gap in r²SCAN+rVV10 of a compound with moments on an open d shell can be several times too narrow.", "r²SCAN+rVV10 can choose the wrong magnetic order, or give one to a crystal that really has none."], "caution": "Some of these results are doubtful; see the notes after them.", "structure": {"cell": {"a": 3.565, "b": 5.037, "c": 7.513}, "sites": [["Cr", "1a", 0, 0, 0], ["Cr", "1d", 0.5, 0.5, 0.2851], ["Se", "1b", 0, 0.5, 0.0516], ["Se", "1c", 0.5, 0, 0.2344], ["Br", "1b", 0, 0.5, 0.5192], ["Cl", "1c", 0.5, 0, 0.7893]], "relaxed_in": "r²SCAN+rVV10", "before_relaxation": {"source": "a calculated one, made by putting other elements into a structure from the Materials Project or the Crystallography Open Database and relaxing it with the learned potential PET-OMat", "space_group": "Pmm2", "cell": {"a": 3.597, "b": 5.059, "c": 8.41}, "sites": [["Cr", "1a", 0, 0, 0], ["Cr", "1d", 0.5, 0.5, 0.2615], ["Se", "1b", 0, 0.5, 0.0536], ["Se", "1c", 0.5, 0, 0.2081], ["Br", "1b", 0, 0.5, 0.4722], ["Cl", "1c", 0.5, 0, 0.8104]]}}, "values": {"formation_energy_eV_per_atom": -1.051, "energy_above_hull_meV_per_atom": 17, "cohesive_energy_eV_per_atom": 3.67, "band_gap_eV": 0.55, "gap_is_direct": false, "least_direct_gap_eV": 0.62, "density_g_per_cm3": 4.64, "volume_Å3_per_atom": 22.48, "magnetic_order": "ferromagnetic", "kind_of_order_is_decided_in_this_method": false, "net_moment_μB_per_formula_unit": 6.0, "dimensions_of_bonding": 2, "is_polar": true, "nearest_neighbours_Å": {"Cr–Cl": 2.38, "Cr–Br": 2.5, "Cr–Se": 2.5}, "neighbours": {"Cr1": "2 Cl at 2.38 Å and 4 Se (2 at 2.51 and 2 at 2.55 Å) [CrCl₂Se₄ octahedron, angles 84 to 97°]", "Cr2": "4 Se (2 at 2.50 and 2 at 2.55 Å) and 2 Br at 2.50 Å [CrSe₄Br₂ octahedron, angles 84 to 96°]", "Se1": "4 Cr (2 at 2.50 and 2 at 2.55 Å)", "Se2": "4 Cr (2 at 2.51 and 2 at 2.55 Å)", "Br": "2 Cr at 2.50 Å (91° apart)", "Cl": "2 Cr at 2.38 Å (97° apart)"}, "shortest_distances_of_other_pairs_Å": {"Cr–Cr": 3.56}, "lowest_mixture_of_other_formulas": [{"formula": "Cr3Se3Br2Cl", "space_group": "P31m", "share_of_atoms": 0.75, "formation_energy_eV_per_atom": -1.029, "structure_is_from": "our own calculations"}, {"formula": "CrSeCl", "space_group": "P3m1", "share_of_atoms": 0.25, "formation_energy_eV_per_atom": -1.184, "structure_is_from": "Alexandria"}], "energy_above_that_mixture_meV_per_atom": 17}, "notes_on_the_results": {"notes": ["Through its 4 Se and 2 Cl, Cr1 shares edges with 6 Cr, and corners with 2 Cr (Cr–Se–Cr 163°). Through its 4 Se and 2 Br, Cr2 shares edges with 6 Cr, and corners with 2 Cr (Cr–Se–Cr 163°).", "The strongest bonds, judged by their lengths, form layers, and the shortest contact between those is Br–Cl at 3.69 Å.", "The formation energy is relative to antiferromagnetic bcc Cr, trigonal Se, solid Br₂ and Cl₂ molecules.", "Another structure of this formula, one from our own calculations in space group P3m1, lies 16 meV per atom below the crystal. That structure has a formation energy of −1.066 eV per atom and 22.1 Å³ per atom, and is listed with 6 atoms in its primitive cell. On its own mesh of k-points, that structure's gap is 1.2 eV in r²SCAN+rVV10 (a full calculation may find another magnetic order, and a gap that differs by about 1 eV).", "The magnetic order is undecided, since the lowest states are too close to rank with confidence.", "The gap depends on the order: in r²SCAN+rVV10 and on the same k-points, another state, with opposed spins and no net moment, has a gap that is 0.06 eV wider.", "The band gap runs from the top of the valence bands at Γ in the minority spin to the bottom of the conduction bands at the zone-boundary point k = (0, 0, 0.5) in the other. The least direct gap within one spin lies at a point near k = (0, 0, 0.21). Here k is in the reciprocal axes of the conventional cell."]}, "run_times": {"relaxation_and_ground_state": ["r²SCAN+rVV10 single point, 16 runs: from 11 s (6 atoms, 96 k-points, light settings) to 40 s (6 atoms, 288 k-points, spin-polarised) on 4 vCPUs (Intel Xeon), summing to 5.8 min.", "r²SCAN+rVV10 single point, 5 runs (spin-polarised, light settings): from 6 s to 28 s (both of those: 24 atoms, 24 k-points) on 16 vCPUs, summing to 77 s.", "r²SCAN+rVV10 relaxation, 5 runs (spin-polarised): from 8 s (6 atoms, 288 k-points, 3 steps) to 32 s (6 atoms, 288 k-points, 4 steps) on 16 vCPUs, summing to 93 s.", "r²SCAN+rVV10 single point with band energies (6 atoms, 288 k-points, bands at 180 k-points, spin-polarised): 21 s on 16 vCPUs (Intel Xeon).", "r²SCAN+rVV10 single point with band energies, 4 runs (6 atoms, 288 k-points, spin-polarised): from 30 s to 44 s (both of those: bands at 8 k-points) on 4 vCPUs (Intel Xeon), summing to 2.4 min.", "Together these used 83 vCPU-minutes."]}}